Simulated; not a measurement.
{"formula": "Cu2Al6O5(BO3)4", "space_group": "Cm", "property": "refractive index and optical absorption", "method": {"name": "r²SCAN by independent particles, moved to HSE06's gap, without excitons, local fields, phonons or spin–orbit coupling", "program": "dft", "known_error": "We have no test on magnets, and in our tests on 54 other crystals with direct gaps over 1.2 eV, it missed the refractive index measured below the gap by 3% on average."}, "notes": ["The onsets share the error of HSE06's gap. In our tests on nine magnetic oxides of copper, HSE06's gap was always wider than the measured one, by 1.4 eV on average.", "The remaining notes are on the crystal's structure and ground state.", "r²SCAN can choose the wrong magnetic order, or give one to a crystal that really has none."], "caution": "Some of these results are doubtful; see the notes after them.", "values": {"refractive_index_at_long_wavelengths": 1.59, "electronic_permittivity": 2.53, "refractive_index_at_589_nm": 1.61, "refractive_index_at_589_nm_by_polarisation": {"along a": 1.59, "perpendicular to the ab plane": 1.59, "along b": 1.64}, "birefringence_at_long_wavelengths": 0.045, "birefringence_at_589_nm": 0.053, "abbe_number": 49, "onset_of_direct_absorption_at_1_per_μm_eV": 4.15, "onset_above_band_gap_eV": 0.02, "onset_of_direct_absorption_at_10_per_μm_eV": 4.22, "direct_absorption_at_589_nm_per_μm": 0, "efficiency_of_an_ideal_solar_cell_0.5_μm_thick_by_direct_absorption_percent": 0.0}, "structure": {"cell": {"a": 14.781, "b": 5.673, "c": 10.575, "beta": 134.33}, "sites": [["Cu", "2a", 0, 0, 0], ["Cu", "2a", 0.1571, 0, 0.9463], ["Al", "2a", 0.2129, 0, 0.3724], ["Al", "2a", 0.3706, 0, 0.319], ["Al", "4b", 0.4324, 0.251, 0.154], ["Al", "4b", 0.4403, 0.2484, 0.6641], ["B", "2a", 0.4194, 0, 0.8993], ["B", "2a", 0.6816, 0, 0.891], ["B", "2a", 0.6877, 0, 0.4194], ["B", "2a", 0.945, 0, 0.4176], ["O", "2a", 0.0433, 0, 0.2304], ["O", "2a", 0.2053, 0, 0.1961], ["O", "2a", 0.3346, 0, 0.1083], ["O", "2a", 0.3974, 0, 0.5162], ["O", "2a", 0.4261, 0, 0.775], ["O", "2a", 0.5592, 0, 0.2873], ["O", "2a", 0.8113, 0, 0.0342], ["O", "2a", 0.9412, 0, 0.5422], ["O", "2a", 0.9737, 0, 0.8003], ["O", "4b", 0.1148, 0.2952, 0.819], ["O", "4b", 0.2535, 0.2875, 0.4846], ["O", "4b", 0.417, 0.2046, 0.9647], ["O", "4b", 0.4442, 0.2883, 0.3512]], "relaxed_in": "r²SCAN", "starting_structure": "a calculated one from the Materials Project"}, "ground_state": {"method": "r²SCAN", "program": "dft", "energy_above_hull_meV_per_atom": 15, "magnetic_order": "antiferromagnetic"}, "notes_on_the_results": {"notes": ["Every transition is moved up by 2.63 eV, which makes the least direct gap 4.14 eV, as in HSE06. That is also its band gap, to within 0.02 eV.", "The transition across r²SCAN's least direct gap is forbidden or nearly so: its Kane energy 2|p|²/m is under 0.01 eV. No transition at that point up to 3.0 eV higher has a mean Kane energy of 1 eV. But absorption is strong just above that gap, so the transition across the least direct gap doesn't describe the edge.", "Some polarisation reaches 1 per μm at 4.14 eV, and each has done so by 4.41 eV. But they don't all reach it at once until 5.64 eV.", "Up to 11 eV, the mean ε₂, smoothed, has peaks of 0.68 at 4.3 eV, 0.34 at 4.9 eV, 0.37 at 5.8 eV and 0.66 at 7.5 eV.", "The shift exceeds the gap that it corrects, so the strength of the absorption near the edge is uncertain. Where that absorption is strong, the index is uncertain too, even at long wavelengths. In a magnet one shift for all transitions is crude, and those within an ion's own shell, which colour many such crystals, are missing.", "The remaining notes are on the crystal's structure and ground state.", "Without a U, the gap in r²SCAN of a compound with moments on an open d shell can be several times too narrow."]}, "run_times": {"this_property": ["HSE06 single point with band energies (58 atoms, 12 k-points, bands at 5 k-points, spin-polarised): 2.2 min on 32 vCPUs (AMD EPYC).", "r²SCAN single point with independent-particle optics, 2 runs (58 atoms, 72 k-points, spin-polarised): 6.2 min (1 k-point for the optics, 77 empty bands) and 2.2 h (148 empty bands) on 16 vCPUs (AMD EPYC).", "Together these used 37 vCPU-hours."]}}